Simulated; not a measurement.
{"formula": "Mg4Ag5Ga2", "space_group": "P2/m", "property": "electric field gradients and quadrupole couplings", "method": {"name": "r²SCAN", "program": "dft", "known_error": "In our tests on 74 crystals, 83 quadrupole couplings of various elements lay typically 10% from the measured ones, and within 25% four times in five, though small ones can be far off."}, "notes": ["The gradients are for atoms at rest. Vzz is the tensor's principal value of largest size. A coupling is the size of eQVzz/h, for the isotope's tabulated quadrupole moment Q (Stone, IAEA, INDC(NDS)-0833, 2021). A site's number counts its element's sites in the structure's order."], "caution": "Some of these results are doubtful; see the notes after them.", "structure": {"cell": {"a": 7.15, "b": 3.075, "c": 9.109, "beta": 93.86}, "sites": [["Mg", "2m", 0.2163, 0, 0.566], ["Mg", "2m", 0.3253, 0, 0.109], ["Ag", "1b", 0, 0.5, 0], ["Ag", "2n", 0.0687, 0.5, 0.3084], ["Ag", "2n", 0.3146, 0.5, 0.8374], ["Ga", "2n", 0.4381, 0.5, 0.366]], "relaxed_in": "r²SCAN", "starting_structure": "a calculated one from the Alexandria database"}, "values": {"sites": {"Mg1": {"Vzz_1e21_V_per_m2": 0.2, "asymmetry": 0.92, "isotope": "25Mg", "quadrupole_coupling_size_MHz": 0.977, "highest_NQR_line_MHz": 0.262}, "Mg2": {"Vzz_1e21_V_per_m2": 0.5, "asymmetry": 0.29, "isotope": "25Mg", "quadrupole_coupling_size_MHz": 2.41, "highest_NQR_line_MHz": 0.712}, "Ag1": {"Vzz_1e21_V_per_m2": 6.3, "asymmetry": 0.46}, "Ag2": {"Vzz_1e21_V_per_m2": -4.14, "asymmetry": 0.66}, "Ag3": {"Vzz_1e21_V_per_m2": -4.99, "asymmetry": 0.59}, "Ga": {"Vzz_1e21_V_per_m2": 6.79, "asymmetry": 0.15, "Vzz_axis": "along b", "isotope": "69Ga", "quadrupole_coupling_size_MHz": 28.1, "highest_NQR_line_MHz": 14.1}}}, "ground_state": {"method": "r²SCAN", "program": "dft", "energy_above_hull_meV_per_atom": 50, "magnetic_order": "none"}, "notes_on_the_results": {"notes": ["By Löwdin's projections, Ga's p orbital along the axis of Vzz holds 0.82 electrons, and the two across it 1.08 each on average. These counts move charge from anions to cations, so they compare only between sites with like neighbours, and to about 0.03 electron. In our tests such counts followed large changes of a gradient, but not always those of about 10%.", "At Mg1, Mg2, Ag1, Ag2 and Ag3, a coarser mesh of k-points may change the gradient by up to a quarter, or by 0.04 × 10²¹ V/m² where it is small.", "Where the asymmetry is near 1, Vzz's sign and axis say little."]}, "run_times": {"this_property": ["r²SCAN single point with electric field gradients, 2 runs (11 atoms): 20 s (440 k-points) and 27 s (936 k-points) on 16 vCPUs (Intel Xeon).", "r²SCAN single point (11 atoms, 440 k-points): 20 s on 16 vCPUs (Intel Xeon).", "Together these used 18 vCPU-minutes."]}}